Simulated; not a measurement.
{"formula": "CsRbTlF3", "space_group": "P2_1/m", "property": "band gap", "method": {"name": "HSE06, without phonons or spin–orbit coupling, but for the values that name the coupling", "program": "dft"}, "notes": ["HSE06's band edges were sought on its k-mesh, at points where the ground state's bands lie at or near their edges, and where its own levels pointed to a narrower gap. So a place that symmetry doesn't fix is usually taken from those bands, and is only rough.", "The change that spin–orbit coupling makes to the gap is from HSE06 made self-consistent with it.", "In our tests on five halides of Tl or Pb, HSE06's gap with the coupling was 0.4 to 1.0 eV narrower than the measured one.", "Coordinates of k are in the reciprocal axes of the conventional cell."], "structure": {"cell": {"a": 8.705, "b": 3.907, "c": 9.04, "beta": 105.78}, "sites": [["Cs", "2e", 0.0389, 0.25, 0.2854], ["Rb", "2e", 0.608, 0.25, 0.374], ["Tl", "2e", 0.6738, 0.25, 0.9566], ["F", "2e", 0.1542, 0.25, 0.0035], ["F", "2e", 0.1822, 0.25, 0.6231], ["F", "2e", 0.6488, 0.25, 0.6861]], "relaxed_in": "r²SCAN", "starting_structure": "a calculated one from the Alexandria database"}, "values": {"band_gap_eV": 4.34, "gap_type": "indirect", "valence_top_at": "near k = (0.5, 0.33, −0.5)", "conduction_bottom_at": "zone-boundary point k = (0, 0, 0.5)", "least_direct_gap_eV": 4.61, "least_direct_gap_at": "zone-boundary point k = (0, 0, 0.5)", "band_gap_with_spin_orbit_eV": 4.26, "least_direct_gap_with_spin_orbit_eV": 4.53}, "ground_state": {"method": "r²SCAN", "program": "dft", "energy_above_hull_meV_per_atom": 63, "band_gap_eV": 3.78, "band_gap_with_spin_orbit_eV": 3.69, "magnetic_order": "none"}, "notes_on_the_results": {"on_the_method": {"known_error": "In our tests on ten ionic halides to which it gave 4 to 6 eV, HSE06 was 1.1 to 2.6 eV narrower than the measured band gap."}}, "run_times": {"this_property": ["HSE06 single point with band energies, 2 runs (12 atoms): 15 s (30 k-points, bands at 9 k-points) and 19 s (18 k-points, bands at 2 k-points) on 16 vCPUs (Intel Xeon).", "HSE06+SOC single point with band energies (12 atoms, 18 k-points, bands at 2 k-points): 79 s on 16 vCPUs (Intel Xeon).", "Together these used 30 vCPU-minutes."]}}